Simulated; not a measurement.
{"formula": "AgBi2Se3Cl", "space_group": "P2_1/m", "property": "effective masses", "method": {"name": "r²SCAN+rVV10 without spin–orbit coupling or phonons, as the bare bands' conductivity masses, averaged over each edge's carriers at 300 K", "program": "The DFT code and BoltzTraP2 26.3.1", "known_error": "Without spin–orbit coupling, masses in compounds of Tl, Pb, Bi, Po or At can be far off, and in our tests on two lead chalcogenides were about four times the measured ones or more."}, "notes": ["A carrier's mass is the harmonic mean over directions.", "The distance to the next band is the least at one k-point, among the states within 0.1 eV of the edge.", "Spin–orbit coupling on its heavy atoms can change the masses markedly.", "Coordinates of k are in the reciprocal axes of the conventional cell.", "The remaining notes are on the crystal's structure and ground state.", "r²SCAN+rVV10 puts Cu's and Ag's filled d levels too high, so such a compound's gap is typically 0.6 to 1.1 eV too narrow, and can close.", "With spin–orbit coupling a gap in r²SCAN+rVV10 is usually too narrow, so it needn't be nearer the real one than the gap without."], "values": {"electron_mass_mₑ": 0.29, "electron_masses_by_direction_mₑ": {"along b": 0.18, "at 3° from [10−1]": 0.37, "at 16° from [101]": 0.52}, "electron_density_of_states_mass_mₑ": 0.32, "effective_density_of_conduction_states_at_300_K_per_cm3": 4.5e+18, "conduction_bottom_at": "zone-boundary point k = (0.5, 0, −0.5)", "distance_to_the_next_conduction_band_eV": 0.44, "hole_mass_mₑ": 0.55, "hole_masses_by_direction_mₑ": {"at 21° from [101]": 0.5, "at 2° from [10−1]": 0.54, "along b": 0.61}, "hole_density_of_states_mass_mₑ": 2.4, "effective_density_of_valence_states_at_300_K_per_cm3": 9.4e+19, "valence_top_at": "near k = (0.5, 0.18, 0)", "distance_to_the_next_valence_band_eV": 0.0}, "structure": {"cell": {"a": 8.025, "b": 4.105, "c": 11.145, "beta": 104.13}, "sites": [["Ag", "2e", 0.0488, 0.25, 0.4136], ["Bi", "2e", 0.1912, 0.25, 0.9329], ["Bi", "2e", 0.5334, 0.25, 0.3425], ["Se", "2e", 0.0458, 0.25, 0.151], ["Se", "2e", 0.2024, 0.25, 0.6649], ["Se", "2e", 0.69, 0.25, 0.5884], ["Cl", "2e", 0.5948, 0.25, 0.9021]], "relaxed_in": "r²SCAN+rVV10", "starting_structure": "a measured one from the Crystallography Open Database"}, "ground_state": {"method": "r²SCAN+rVV10", "program": "dft", "energy_above_hull_meV_per_atom": 0, "magnetic_order": "none"}, "run_times": {"this_property": ["r²SCAN+rVV10 single point with band energies, 6 runs (14 atoms, 70 k-points): from 12 s (bands at 44 k-points) to 42 s (bands at 278 k-points) on 16 vCPUs (AMD EPYC), summing to 3.3 min.", "BoltzTraP2, band interpolation and Boltzmann transport (14 atoms, 4 bands, 814 irreducible k-points): 29 s on 4 vCPUs (AMD EPYC).", "Together these used 54 vCPU-minutes."]}}